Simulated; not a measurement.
{"material": "amorphous La₀.₈Zr₀.₂O₁.₁₆N₀.₂₉ on 4H-SiC", "family": "amorphous insulators on GaN and silicon carbide", "design": {"channel": "4H-SiC", "host": "La", "guest": "Zr", "share": 0.2, "nitrogen": 0.2}, "what": "one periodic stack of amorphous La₀.₈Zr₀.₂O₁.₁₆N₀.₂₉ and 4H-SiC(0001), with two interfaces", "formula": "La28Zr7C120H24N12O50Si120", "method": "Quenched from the melt with the learned potential PET-MAD, and partly relaxed in r²SCAN with the channel's inner planes held. The barriers use this stack's line-up, HSE06 edges for the channel, and dielectric-dependent PBE0 edges for the vibrating glass. The channel is two mirrored halves, whose backs are capped with hydrogen and face each other across a gap.", "check_against_measurements": {"summary": "Barriers for holes were compared with 18 photoemission values from three groups, mostly of simple oxides on GaN. A change of insulator within one group's values was 0.63 eV off, against 1.03 eV for predicting no change, but among the metal oxides alone it was hardly better than predicting no change. Barriers for electrons failed the same check (1.6 eV off, no better than no change), and oxynitrides, the interface's own dipole and the other properties are unchecked.", "properties": {"barrier for holes": {"bar": "missed, with an error in a change of 0.63 eV, where 0.5 was allowed and predicting no change gives 1.03", "least_change_taken_as_resolved": "0.65 eV"}}, "failed": {"barrier for electrons": "an error in a change of 1.63 eV, against a bar of 0.50 and 1.60 for predicting no change"}}, "known_limit": "Against 12 measured cases on GaN and SiC, ten of this method's conduction edges were within about 0.8 eV, as often high as low. MgO's was about 3 eV too low, and that of an oxide of Al and Ti 1.5 eV too high. So a change in the barrier for electrons between insulators was no better than predicting none.", "caveats": ["By our own rule, a cell is partly crystallised if its cations' strongest Bragg peak is over half a perfect crystal's. Glassy ones have 0.15 to 0.4 of it, and some lie between.", "The hybrid's gaps of these glasses can miss those of real films by about 2 eV either way. Silica's is 9.9 eV against a measured 8.9 (Afanas'ev and Stesmans, 2000), and MgO's barriers on GaN are 2.3 eV for holes and 0.1 for electrons, against a measured 1.2 and 2.8 (Supardan and colleagues, 2019)."], "caution": "Some of these results are doubtful; see the notes after them.", "quench_ps": 13.8, "partly_crystallised": false, "strongest_bragg_peak_of_the_cations": 0.369, "barriers_ev": {"electrons": 0.207, "holes": 0.207}, "r2scan_gap_at_one_k_point_ev": 0.738, "largest_force_left_ev_angstrom": 0.348, "structure_from_learned_potential": {"lattice_angstrom": [[9.228, 5.328, 0.0], [-9.228, 5.328, 0.0], [0.0, 0.0, 46.498]], "sites_fractional": [["Si", 0.999, 0.5012, 0.5912], ["Si", 0.1725, 0.8423, 0.5923], ["Si", 0.9964, 0.9979, 0.5906], ["Si", 0.1666, 0.3344, 0.5822], ["Si", 0.331, 0.6718, 0.5924], ["Si", 0.3384, 0.1747, 0.5894], ["Si", 0.5048, 0.5036, 0.5902], ["Si", 0.6681, 0.8332, 0.5906], ["Si", 0.4989, 0.0054, 0.5843], ["Si", 0.6665, 0.3386, 0.5887], ["Si", 0.8392, 0.6685, 0.5892], ["Si", 0.826, 0.162, 0.5898], ["C", 0.1659, 0.6688, 0.5773], ["C", 0.3334, 0.0065, 0.5749], ["C", 0.1658, 0.1665, 0.5761], ["C", 0.3345, 0.5042, 0.5775], ["C", 0.4997, 0.8341, 0.5766], ["C", 0.5013, 0.3383, 0.5749], ["C", 0.6693, 0.6689, 0.5761], ["C", 0.8319, 1.0, 0.5761], ["C", 0.6676, 0.1717, 0.5746], ["C", 0.8357, 0.5007, 0.5755], ["C", 0.0039, 0.8372, 0.5761], ["C", 0.9973, 0.3321, 0.5769], ["Si", 0.1661, 0.6675, 0.5364], ["Si", 0.333, 0.0008, 0.5348], ["Si", 0.1662, 0.1656, 0.5348], ["Si", 0.3341, 0.5017, 0.5352], ["Si", 0.4997, 0.8334, 0.5355], ["Si", 0.5007, 0.3344, 0.535], ["Si", 0.6676, 0.6672, 0.5356], ["Si", 0.8327, 0.9991, 0.5356], ["Si", 0.6665, 0.1673, 0.5345], ["Si", 0.8341, 0.5007, 0.5353], ["Si", 0.0007, 0.8337, 0.5358], ["Si", 0.9988, 0.3331, 0.535], ["C", 0.1667, 0.5, 0.5218], ["C", 0.3333, 0.8333, 0.5218], ["C", 0.1667, 1.0, 0.5218], ["C", 0.3333, 0.3333, 0.5218], ["C", 0.5, 0.6667, 0.5218], ["C", 0.5, 0.1667, 0.5218], ["C", 0.6667, 0.5, 0.5218], ["C", 0.8333, 0.8333, 0.5218], ["C", 0.6667, 1.0, 0.5218], ["C", 0.8333, 0.3333, 0.5218], ["C", 0.0, 0.6667, 0.5218], ["C", 0.0, 0.1667, 0.5218], ["Si", 0.1667, 0.5, 0.4811], ["Si", 0.3333, 0.8333, 0.4811], ["Si", 0.1667, 1.0, 0.4811], ["Si", 0.3333, 0.3333, 0.4811], ["Si", 0.5, 0.6667, 0.4811], ["Si", 0.5, 0.1667, 0.4811], ["Si", 0.6667, 0.5, 0.4811], ["Si", 0.8333, 0.8333, 0.4811], ["Si", 0.6667, 1.0, 0.4811], ["Si", 0.8333, 0.3333, 0.4811], ["Si", 0.0, 0.6667, 0.4811], ["Si", 0.0, 0.1667, 0.4811], ["C", 0.1667, 0.6667, 0.4675], ["C", 0.3333, 0.0, 0.4675], ["C", 0.1667, 0.1667, 0.4675], ["C", 0.3333, 0.5, 0.4675], ["C", 0.5, 0.8333, 0.4675], ["C", 0.5, 0.3333, 0.4675], ["C", 0.6667, 0.6667, 0.4675], ["C", 0.8333, 0.0, 0.4675], ["C", 0.6667, 0.1667, 0.4675], ["C", 0.8333, 0.5, 0.4675], ["C", 0.0, 0.8333, 0.4675], ["C", 0.0, 0.3333, 0.4675], ["Si", 0.1667, 0.6667, 0.4269], ["Si", 0.3333, 0.0, 0.4269], ["Si", 0.1667, 0.1667, 0.4269], ["Si", 0.3333, 0.5, 0.4269], ["Si", 0.5, 0.8333, 0.4269], ["Si", 0.5, 0.3333, 0.4269], ["Si", 0.6667, 0.6667, 0.4269], ["Si", 0.8333, 0.0, 0.4269], ["Si", 0.6667, 0.1667, 0.4269], ["Si", 0.8333, 0.5, 0.4269], ["Si", 0.0, 0.8333, 0.4269], ["Si", 0.0, 0.3333, 0.4269], ["C", 1.0, 0.5, 0.4135], ["C", 0.1667, 0.8333, 0.4135], ["C", 0.0, 0.0, 0.4135], ["C", 0.1667, 0.3333, 0.4135], ["C", 0.3333, 0.6667, 0.4135], ["C", 0.3333, 0.1667, 0.4135], ["C", 0.5, 0.5, 0.4135], ["C", 0.6667, 0.8333, 0.4135], ["C", 0.5, 1.0, 0.4135], ["C", 0.6667, 0.3333, 0.4135], ["C", 0.8333, 0.6667, 0.4135], ["C", 0.8333, 0.1667, 0.4135], ["Si", 1.0, 0.5, 0.3728], ["Si", 0.1667, 0.8333, 0.3728], ["Si", 0.0, 0.0, 0.3728], ["Si", 0.1667, 0.3333, 0.3728], ["Si", 0.3333, 0.6667, 0.3728], ["Si", 0.3333, 0.1667, 0.3728], ["Si", 0.5, 0.5, 0.3728], ["Si", 0.6667, 0.8333, 0.3728], ["Si", 0.5, 1.0, 0.3728], ["Si", 0.6667, 0.3333, 0.3728], ["Si", 0.8333, 0.6667, 0.3728], ["Si", 0.8333, 0.1667, 0.3728], ["C", 0.1667, 0.6667, 0.3592], ["C", 0.3333, 0.0, 0.3592], ["C", 0.1667, 0.1667, 0.3592], ["C", 0.3333, 0.5, 0.3592], ["C", 0.5, 0.8333, 0.3592], ["C", 0.5, 0.3333, 0.3592], ["C", 0.6667, 0.6667, 0.3592], ["C", 0.8333, 0.0, 0.3592], ["C", 0.6667, 0.1667, 0.3592], ["C", 0.8333, 0.5, 0.3592], ["C", 0.0, 0.8333, 0.3592], ["C", 0.0, 0.3333, 0.3592], ["H", 0.1667, 0.6667, 0.3362], ["H", 0.3333, 0.0, 0.3362], ["H", 0.1667, 0.1667, 0.3362], ["H", 0.3333, 0.5, 0.3362], ["H", 0.5, 0.8333, 0.3362], ["H", 0.5, 0.3333, 0.3362], ["H", 0.6667, 0.6667, 0.3362], ["H", 0.8333, 0.0, 0.3362], ["H", 0.6667, 0.1667, 0.3362], ["H", 0.8333, 0.5, 0.3362], ["H", 0.0, 0.8333, 0.3362], ["H", 0.0, 0.3333, 0.3362], ["Si", 0.0018, 0.5087, 0.999], ["Si", 0.1692, 0.8384, 0.9985], ["Si", 0.9979, 0.9963, 0.9996], ["Si", 0.1674, 0.334, 0.999], ["Si", 0.3336, 0.664, 0.999], ["Si", 0.3379, 0.165, 0.0064], ["Si", 0.499, 0.4973, 0.997], ["Si", 0.6709, 0.8345, 0.0004], ["Si", 0.5034, 0.0004, 0.0011], ["Si", 0.6695, 0.3299, 0.9993], ["Si", 0.828, 0.6622, 0.9993], ["Si", 0.8356, 0.1662, 0.9958], ["C", 0.1696, 0.6708, 0.013], ["C", 0.3357, 0.9973, 0.0151], ["C", 0.1665, 0.1656, 0.0134], ["C", 0.3338, 0.4978, 0.0128], ["C", 0.5007, 0.832, 0.0135], ["C", 0.5051, 0.3357, 0.0135], ["C", 0.6639, 0.6632, 0.0134], ["C", 0.8366, 0.0031, 0.0133], ["C", 0.6704, 0.1659, 0.0131], ["C", 0.8323, 0.4987, 0.0133], ["C", 0.9984, 0.8305, 0.0128], ["C", 0.0007, 0.3363, 0.0115], ["Si", 0.1671, 0.6674, 0.0536], ["Si", 0.3336, 0.999, 0.0551], ["Si", 0.1663, 0.1666, 0.0544], ["Si", 0.3336, 0.5, 0.0535], ["Si", 0.5, 0.8328, 0.054], ["Si", 0.5014, 0.3345, 0.0543], ["Si", 0.6658, 0.6657, 0.0537], ["Si", 0.834, 0.001, 0.0537], ["Si", 0.6683, 0.1667, 0.0537], ["Si", 0.8332, 0.4997, 0.0538], ["Si", 0.9991, 0.8323, 0.0536], ["Si", 0.9998, 0.3339, 0.053], ["C", 0.1667, 0.5, 0.0676], ["C", 0.3333, 0.8333, 0.0676], ["C", 0.1667, 1.0, 0.0676], ["C", 0.3333, 0.3333, 0.0676], ["C", 0.5, 0.6667, 0.0676], ["C", 0.5, 0.1667, 0.0676], ["C", 0.6667, 0.5, 0.0676], ["C", 0.8333, 0.8333, 0.0676], ["C", 0.6667, 1.0, 0.0676], ["C", 0.8333, 0.3333, 0.0676], ["C", 0.0, 0.6667, 0.0676], ["C", 0.0, 0.1667, 0.0676], ["Si", 0.1667, 0.5, 0.1083], ["Si", 0.3333, 0.8333, 0.1083], ["Si", 0.1667, 1.0, 0.1083], ["Si", 0.3333, 0.3333, 0.1083], ["Si", 0.5, 0.6667, 0.1083], ["Si", 0.5, 0.1667, 0.1083], ["Si", 0.6667, 0.5, 0.1083], ["Si", 0.8333, 0.8333, 0.1083], ["Si", 0.6667, 1.0, 0.1083], ["Si", 0.8333, 0.3333, 0.1083], ["Si", 0.0, 0.6667, 0.1083], ["Si", 0.0, 0.1667, 0.1083], ["C", 0.1667, 0.6667, 0.1219], ["C", 0.3333, 0.0, 0.1219], ["C", 0.1667, 0.1667, 0.1219], ["C", 0.3333, 0.5, 0.1219], ["C", 0.5, 0.8333, 0.1219], ["C", 0.5, 0.3333, 0.1219], ["C", 0.6667, 0.6667, 0.1219], ["C", 0.8333, 0.0, 0.1219], ["C", 0.6667, 0.1667, 0.1219], ["C", 0.8333, 0.5, 0.1219], ["C", 0.0, 0.8333, 0.1219], ["C", 0.0, 0.3333, 0.1219], ["Si", 0.1667, 0.6667, 0.1625], ["Si", 0.3333, 0.0, 0.1625], ["Si", 0.1667, 0.1667, 0.1625], ["Si", 0.3333, 0.5, 0.1625], ["Si", 0.5, 0.8333, 0.1625], ["Si", 0.5, 0.3333, 0.1625], ["Si", 0.6667, 0.6667, 0.1625], ["Si", 0.8333, 0.0, 0.1625], ["Si", 0.6667, 0.1667, 0.1625], ["Si", 0.8333, 0.5, 0.1625], ["Si", 0.0, 0.8333, 0.1625], ["Si", 0.0, 0.3333, 0.1625], ["C", 1.0, 0.5, 0.1759], ["C", 0.1667, 0.8333, 0.1759], ["C", 0.0, 0.0, 0.1759], ["C", 0.1667, 0.3333, 0.1759], ["C", 0.3333, 0.6667, 0.1759], ["C", 0.3333, 0.1667, 0.1759], ["C", 0.5, 0.5, 0.1759], ["C", 0.6667, 0.8333, 0.1759], ["C", 0.5, 1.0, 0.1759], ["C", 0.6667, 0.3333, 0.1759], ["C", 0.8333, 0.6667, 0.1759], ["C", 0.8333, 0.1667, 0.1759], ["Si", 1.0, 0.5, 0.2166], ["Si", 0.1667, 0.8333, 0.2166], ["Si", 0.0, 0.0, 0.2166], ["Si", 0.1667, 0.3333, 0.2166], ["Si", 0.3333, 0.6667, 0.2166], ["Si", 0.3333, 0.1667, 0.2166], ["Si", 0.5, 0.5, 0.2166], ["Si", 0.6667, 0.8333, 0.2166], ["Si", 0.5, 1.0, 0.2166], ["Si", 0.6667, 0.3333, 0.2166], ["Si", 0.8333, 0.6667, 0.2166], ["Si", 0.8333, 0.1667, 0.2166], ["C", 0.1667, 0.6667, 0.2302], ["C", 0.3333, 0.0, 0.2302], ["C", 0.1667, 0.1667, 0.2302], ["C", 0.3333, 0.5, 0.2302], ["C", 0.5, 0.8333, 0.2302], ["C", 0.5, 0.3333, 0.2302], ["C", 0.6667, 0.6667, 0.2302], ["C", 0.8333, 0.0, 0.2302], ["C", 0.6667, 0.1667, 0.2302], ["C", 0.8333, 0.5, 0.2302], ["C", 0.0, 0.8333, 0.2302], ["C", 0.0, 0.3333, 0.2302], ["H", 0.1667, 0.6667, 0.2532], ["H", 0.3333, 0.0, 0.2532], ["H", 0.1667, 0.1667, 0.2532], ["H", 0.3333, 0.5, 0.2532], ["H", 0.5, 0.8333, 0.2532], ["H", 0.5, 0.3333, 0.2532], ["H", 0.6667, 0.6667, 0.2532], ["H", 0.8333, 0.0, 0.2532], ["H", 0.6667, 0.1667, 0.2532], ["H", 0.8333, 0.5, 0.2532], ["H", 0.0, 0.8333, 0.2532], ["H", 0.0, 0.3333, 0.2532], ["La", 0.4899, 0.0906, 0.7125], ["N", 0.8363, 0.1656, 0.959], ["O", 0.5334, 0.1861, 0.6679], ["O", 0.2882, 0.9729, 0.8043], ["O", 0.1529, 0.7074, 0.7492], ["O", 0.5895, 0.9836, 0.7452], ["N", 0.9967, 0.0561, 0.7003], ["Zr", 0.6365, 0.8487, 0.7733], ["O", 0.0097, 0.0011, 0.9643], ["O", 0.4137, 0.7297, 0.7806], ["La", 0.7769, 0.5466, 0.7986], ["La", 0.7443, 0.7184, 0.8612], ["La", 0.4167, 0.5408, 0.8113], ["O", 0.2923, 0.094, 0.741], ["O", 0.8488, 0.6317, 0.7495], ["O", 0.1108, 0.031, 0.9067], ["Zr", 0.3414, 0.8273, 0.9418], ["Zr", 0.8108, 0.0453, 0.7163], ["O", 0.5248, 0.107, 0.8636], ["La", 0.7939, 0.2976, 0.6587], ["O", 0.9303, 0.2351, 0.7394], ["La", 0.1661, 0.0366, 0.6587], ["O", 0.9513, 0.6561, 0.8318], ["N", 0.5804, 0.4859, 0.8409], ["O", 0.2171, 0.5984, 0.8356], ["La", 0.1391, 0.6816, 0.6592], ["La", 0.0916, 0.1921, 0.8695], ["O", 0.6678, 0.3135, 0.7356], ["La", 0.7911, 0.7524, 0.6599], ["N", 0.6816, 0.8354, 0.9643], ["La", 0.0119, 0.8787, 0.7328], ["La", 0.6725, 0.195, 0.779], ["O", 0.21, 0.7632, 0.9036], ["O", 0.3375, 0.6843, 0.627], ["N", 0.1853, 0.8642, 0.962], ["N", 0.5154, 0.8618, 0.9137], ["O", 0.6356, 0.6608, 0.787], ["Zr", 0.2716, 0.1267, 0.7825], ["O", 0.8516, 0.6664, 0.6236], ["La", 0.9507, 0.4533, 0.8563], ["O", 0.9149, 0.4204, 0.7822], ["O", 0.7977, 0.1539, 0.6239], ["La", 0.0264, 0.3824, 0.933], ["O", 0.2988, 0.1796, 0.8502], ["La", 0.9427, 0.4795, 0.7349], ["La", 0.2543, 0.1676, 0.9466], ["O", 0.2508, 0.311, 0.7906], ["O", 0.3919, 0.5136, 0.7302], ["O", 0.6641, 0.8317, 0.6255], ["Zr", 0.5074, 0.3613, 0.6549], ["O", 0.3411, 0.1928, 0.6236], ["O", 0.8181, 0.6496, 0.9642], ["O", 0.6639, 0.3204, 0.9642], ["O", 0.9935, 0.9989, 0.6252], ["La", 0.6395, 0.4477, 0.9275], ["O", 0.965, 0.2495, 0.8378], ["O", 0.0524, 0.0262, 0.7764], ["N", 0.3377, 0.6619, 0.9618], ["O", 0.5025, 0.2703, 0.794], ["O", 0.8741, 0.4958, 0.9034], ["O", 0.4939, 0.0031, 0.9659], ["O", 0.6607, 0.3399, 0.6233], ["La", 0.191, 0.7344, 0.7989], ["O", 0.5546, 0.7574, 0.8483], ["O", 0.0213, 0.7967, 0.6841], ["O", 0.1677, 0.3209, 0.9637], ["O", 0.4392, 0.1863, 0.916], ["La", 0.3497, 0.6655, 0.878], ["N", 0.4928, 0.4855, 0.9599], ["La", 0.6121, 0.5172, 0.7292], ["La", 0.296, 0.0053, 0.8801], ["O", 0.9917, 0.4831, 0.626], ["O", 0.51, 0.5042, 0.6247], ["La", 0.71, 0.0414, 0.8507], ["La", 0.9973, 0.2123, 0.7892], ["Zr", 0.5194, 0.2765, 0.8381], ["O", 0.8565, 0.1838, 0.8984], ["O", 0.3646, 0.8478, 0.6869], ["La", 0.9946, 0.7284, 0.9311], ["O", 0.1776, 0.4245, 0.8908], ["N", 0.201, 0.8679, 0.6277], ["O", 0.0045, 0.5345, 0.9641], ["O", 0.8685, 0.9644, 0.8672], ["La", 0.343, 0.7008, 0.7274], ["La", 0.5266, 0.93, 0.6475], ["La", 0.8494, 0.982, 0.9281], ["O", 0.1309, 0.5036, 0.7014], ["La", 0.1806, 0.3091, 0.7122], ["O", 0.73, 0.3178, 0.829], ["La", 0.644, 0.1352, 0.9266], ["Zr", 0.5345, 0.6882, 0.941], ["N", 0.6618, 0.5181, 0.6812], ["O", 0.7433, 0.8411, 0.7354], ["N", 0.7011, 0.0695, 0.684], ["O", 0.681, 0.6805, 0.9097], ["O", 0.3242, 0.2807, 0.6793], ["N", 0.7388, 0.0231, 0.7987]]}, "structure_after_r2scan": {"lattice_angstrom": [[9.228, 5.328, 0.0], [-9.228, 5.328, 0.0], [0.0, 0.0, 46.498]], "sites_fractional": [["Si", 0.9965, 0.4959, 0.5914], ["Si", 0.1695, 0.8353, 0.593], ["Si", 0.9957, 0.9958, 0.5904], ["Si", 0.1653, 0.3311, 0.5827], ["Si", 0.328, 0.6655, 0.5925], ["Si", 0.3344, 0.1707, 0.5891], ["Si", 0.5039, 0.4993, 0.5911], ["Si", 0.6695, 0.8295, 0.5912], ["Si", 0.4977, 0.0011, 0.5806], ["Si", 0.6647, 0.3349, 0.5887], ["Si", 0.8382, 0.6654, 0.5893], ["Si", 0.8249, 0.1573, 0.59], ["C", 0.164, 0.6641, 0.5775], ["C", 0.3313, 0.0018, 0.5755], ["C", 0.1643, 0.164, 0.5756], ["C", 0.3343, 0.5009, 0.5776], ["C", 0.499, 0.8315, 0.5773], ["C", 0.4993, 0.3343, 0.5752], ["C", 0.6677, 0.665, 0.5764], ["C", 0.8307, 0.9965, 0.576], ["C", 0.6661, 0.1679, 0.5747], ["C", 0.8339, 0.4972, 0.5756], ["C", 0.0029, 0.8342, 0.5763], ["C", 0.9956, 0.3281, 0.5769], ["Si", 0.1652, 0.6662, 0.5366], ["Si", 0.3322, 0.0003, 0.5346], ["Si", 0.1659, 0.1657, 0.5347], ["Si", 0.3337, 0.5005, 0.5354], ["Si", 0.4998, 0.8325, 0.5352], ["Si", 0.5004, 0.3343, 0.5353], ["Si", 0.6677, 0.6664, 0.5359], ["Si", 0.8328, 0.9984, 0.5357], ["Si", 0.6669, 0.1674, 0.5342], ["Si", 0.8339, 0.5004, 0.5355], ["Si", 0.0004, 0.8329, 0.5361], ["Si", 0.9988, 0.3323, 0.5351], ["C", 0.1667, 0.5, 0.5218], ["C", 0.3333, 0.8333, 0.5218], ["C", 0.1667, 1.0, 0.5218], ["C", 0.3333, 0.3333, 0.5218], ["C", 0.5, 0.6667, 0.5218], ["C", 0.5, 0.1667, 0.5218], ["C", 0.6667, 0.5, 0.5218], ["C", 0.8333, 0.8333, 0.5218], ["C", 0.6667, 1.0, 0.5218], ["C", 0.8333, 0.3333, 0.5218], ["C", 0.0, 0.6667, 0.5218], ["C", 0.0, 0.1667, 0.5218], ["Si", 0.1667, 0.5, 0.4811], ["Si", 0.3333, 0.8333, 0.4811], ["Si", 0.1667, 1.0, 0.4811], ["Si", 0.3333, 0.3333, 0.4811], ["Si", 0.5, 0.6667, 0.4811], ["Si", 0.5, 0.1667, 0.4811], ["Si", 0.6667, 0.5, 0.4811], ["Si", 0.8333, 0.8333, 0.4811], ["Si", 0.6667, 1.0, 0.4811], ["Si", 0.8333, 0.3333, 0.4811], ["Si", 0.0, 0.6667, 0.4811], ["Si", 0.0, 0.1667, 0.4811], ["C", 0.1667, 0.6667, 0.4675], ["C", 0.3333, 0.0, 0.4675], ["C", 0.1667, 0.1667, 0.4675], ["C", 0.3333, 0.5, 0.4675], ["C", 0.5, 0.8333, 0.4675], ["C", 0.5, 0.3333, 0.4675], ["C", 0.6667, 0.6667, 0.4675], ["C", 0.8333, 0.0, 0.4675], ["C", 0.6667, 0.1667, 0.4675], ["C", 0.8333, 0.5, 0.4675], ["C", 0.0, 0.8333, 0.4675], ["C", 0.0, 0.3333, 0.4675], ["Si", 0.1667, 0.6667, 0.4269], ["Si", 0.3333, 0.0, 0.4269], ["Si", 0.1667, 0.1667, 0.4269], ["Si", 0.3333, 0.5, 0.4269], ["Si", 0.5, 0.8333, 0.4269], ["Si", 0.5, 0.3333, 0.4269], ["Si", 0.6667, 0.6667, 0.4269], ["Si", 0.8333, 0.0, 0.4269], ["Si", 0.6667, 0.1667, 0.4269], ["Si", 0.8333, 0.5, 0.4269], ["Si", 0.0, 0.8333, 0.4269], ["Si", 0.0, 0.3333, 0.4269], ["C", 1.0, 0.5, 0.4135], ["C", 0.1667, 0.8333, 0.4135], ["C", 0.0, 0.0, 0.4135], ["C", 0.1667, 0.3333, 0.4135], ["C", 0.3333, 0.6667, 0.4135], ["C", 0.3333, 0.1667, 0.4135], ["C", 0.5, 0.5, 0.4135], ["C", 0.6667, 0.8333, 0.4135], ["C", 0.5, 1.0, 0.4135], ["C", 0.6667, 0.3333, 0.4135], ["C", 0.8333, 0.6667, 0.4135], ["C", 0.8333, 0.1667, 0.4135], ["Si", 1.0, 0.5, 0.3728], ["Si", 0.1667, 0.8333, 0.3728], ["Si", 0.0, 0.0, 0.3728], ["Si", 0.1667, 0.3333, 0.3728], ["Si", 0.3333, 0.6667, 0.3728], ["Si", 0.3333, 0.1667, 0.3728], ["Si", 0.5, 0.5, 0.3728], ["Si", 0.6667, 0.8333, 0.3728], ["Si", 0.5, 1.0, 0.3728], ["Si", 0.6667, 0.3333, 0.3728], ["Si", 0.8333, 0.6667, 0.3728], ["Si", 0.8333, 0.1667, 0.3728], ["C", 0.1667, 0.6667, 0.3592], ["C", 0.3333, 0.0, 0.3592], ["C", 0.1667, 0.1667, 0.3592], ["C", 0.3333, 0.5, 0.3592], ["C", 0.5, 0.8333, 0.3592], ["C", 0.5, 0.3333, 0.3592], ["C", 0.6667, 0.6667, 0.3592], ["C", 0.8333, 0.0, 0.3592], ["C", 0.6667, 0.1667, 0.3592], ["C", 0.8333, 0.5, 0.3592], ["C", 0.0, 0.8333, 0.3592], ["C", 0.0, 0.3333, 0.3592], ["H", 0.1667, 0.6667, 0.3362], ["H", 0.3333, 0.0, 0.3362], ["H", 0.1667, 0.1667, 0.3362], ["H", 0.3333, 0.5, 0.3362], ["H", 0.5, 0.8333, 0.3362], ["H", 0.5, 0.3333, 0.3362], ["H", 0.6667, 0.6667, 0.3362], ["H", 0.8333, 0.0, 0.3362], ["H", 0.6667, 0.1667, 0.3362], ["H", 0.8333, 0.5, 0.3362], ["H", 0.0, 0.8333, 0.3362], ["H", 0.0, 0.3333, 0.3362], ["Si", 0.0009, 0.5072, 0.999], ["Si", 0.1659, 0.8367, 0.9982], ["Si", 0.9939, 0.9928, 0.0001], ["Si", 0.1681, 0.3337, 0.999], ["Si", 0.3328, 0.6643, 0.999], ["Si", 0.3369, 0.1675, 0.0114], ["Si", 0.4986, 0.4999, 0.9971], ["Si", 0.6697, 0.8347, 0.0005], ["Si", 0.5025, 0.0004, 0.0011], ["Si", 0.6683, 0.3297, 0.9988], ["Si", 0.8271, 0.6617, 0.9996], ["Si", 0.835, 0.1656, 0.9963], ["C", 0.1685, 0.6705, 0.0129], ["C", 0.3339, 0.9988, 0.0146], ["C", 0.1655, 0.1641, 0.0135], ["C", 0.3332, 0.498, 0.0129], ["C", 0.4996, 0.8324, 0.0136], ["C", 0.5036, 0.336, 0.0132], ["C", 0.6638, 0.664, 0.0135], ["C", 0.8353, 0.0025, 0.0137], ["C", 0.6691, 0.166, 0.013], ["C", 0.8311, 0.4975, 0.0132], ["C", 0.9971, 0.8293, 0.0131], ["C", 0.0013, 0.3359, 0.0115], ["Si", 0.1667, 0.6671, 0.0534], ["Si", 0.333, 0.9981, 0.0554], ["Si", 0.165, 0.1661, 0.055], ["Si", 0.3335, 0.5006, 0.0534], ["Si", 0.5002, 0.8328, 0.0538], ["Si", 0.5023, 0.3356, 0.0548], ["Si", 0.6657, 0.6661, 0.0536], ["Si", 0.8332, 0.0003, 0.0538], ["Si", 0.6685, 0.1667, 0.0535], ["Si", 0.8332, 0.4992, 0.0536], ["Si", 0.9985, 0.8314, 0.0536], ["Si", 0.0, 0.3343, 0.0529], ["C", 0.1667, 0.5, 0.0676], ["C", 0.3333, 0.8333, 0.0676], ["C", 0.1667, 1.0, 0.0676], ["C", 0.3333, 0.3333, 0.0676], ["C", 0.5, 0.6667, 0.0676], ["C", 0.5, 0.1667, 0.0676], ["C", 0.6667, 0.5, 0.0676], ["C", 0.8333, 0.8333, 0.0676], ["C", 0.6667, 1.0, 0.0676], ["C", 0.8333, 0.3333, 0.0676], ["C", 0.0, 0.6667, 0.0676], ["C", 0.0, 0.1667, 0.0676], ["Si", 0.1667, 0.5, 0.1083], ["Si", 0.3333, 0.8333, 0.1083], ["Si", 0.1667, 1.0, 0.1083], ["Si", 0.3333, 0.3333, 0.1083], ["Si", 0.5, 0.6667, 0.1083], ["Si", 0.5, 0.1667, 0.1083], ["Si", 0.6667, 0.5, 0.1083], ["Si", 0.8333, 0.8333, 0.1083], ["Si", 0.6667, 1.0, 0.1083], ["Si", 0.8333, 0.3333, 0.1083], ["Si", 0.0, 0.6667, 0.1083], ["Si", 0.0, 0.1667, 0.1083], ["C", 0.1667, 0.6667, 0.1219], ["C", 0.3333, 0.0, 0.1219], ["C", 0.1667, 0.1667, 0.1219], ["C", 0.3333, 0.5, 0.1219], ["C", 0.5, 0.8333, 0.1219], ["C", 0.5, 0.3333, 0.1219], ["C", 0.6667, 0.6667, 0.1219], ["C", 0.8333, 0.0, 0.1219], ["C", 0.6667, 0.1667, 0.1219], ["C", 0.8333, 0.5, 0.1219], ["C", 0.0, 0.8333, 0.1219], ["C", 0.0, 0.3333, 0.1219], ["Si", 0.1667, 0.6667, 0.1625], ["Si", 0.3333, 0.0, 0.1625], ["Si", 0.1667, 0.1667, 0.1625], ["Si", 0.3333, 0.5, 0.1625], ["Si", 0.5, 0.8333, 0.1625], ["Si", 0.5, 0.3333, 0.1625], ["Si", 0.6667, 0.6667, 0.1625], ["Si", 0.8333, 0.0, 0.1625], ["Si", 0.6667, 0.1667, 0.1625], ["Si", 0.8333, 0.5, 0.1625], ["Si", 0.0, 0.8333, 0.1625], ["Si", 0.0, 0.3333, 0.1625], ["C", 1.0, 0.5, 0.1759], ["C", 0.1667, 0.8333, 0.1759], ["C", 0.0, 0.0, 0.1759], ["C", 0.1667, 0.3333, 0.1759], ["C", 0.3333, 0.6667, 0.1759], ["C", 0.3333, 0.1667, 0.1759], ["C", 0.5, 0.5, 0.1759], ["C", 0.6667, 0.8333, 0.1759], ["C", 0.5, 1.0, 0.1759], ["C", 0.6667, 0.3333, 0.1759], ["C", 0.8333, 0.6667, 0.1759], ["C", 0.8333, 0.1667, 0.1759], ["Si", 1.0, 0.5, 0.2166], ["Si", 0.1667, 0.8333, 0.2166], ["Si", 0.0, 0.0, 0.2166], ["Si", 0.1667, 0.3333, 0.2166], ["Si", 0.3333, 0.6667, 0.2166], ["Si", 0.3333, 0.1667, 0.2166], ["Si", 0.5, 0.5, 0.2166], ["Si", 0.6667, 0.8333, 0.2166], ["Si", 0.5, 1.0, 0.2166], ["Si", 0.6667, 0.3333, 0.2166], ["Si", 0.8333, 0.6667, 0.2166], ["Si", 0.8333, 0.1667, 0.2166], ["C", 0.1667, 0.6667, 0.2302], ["C", 0.3333, 0.0, 0.2302], ["C", 0.1667, 0.1667, 0.2302], ["C", 0.3333, 0.5, 0.2302], ["C", 0.5, 0.8333, 0.2302], ["C", 0.5, 0.3333, 0.2302], ["C", 0.6667, 0.6667, 0.2302], ["C", 0.8333, 0.0, 0.2302], ["C", 0.6667, 0.1667, 0.2302], ["C", 0.8333, 0.5, 0.2302], ["C", 0.0, 0.8333, 0.2302], ["C", 0.0, 0.3333, 0.2302], ["H", 0.1667, 0.6667, 0.2532], ["H", 0.3333, 0.0, 0.2532], ["H", 0.1667, 0.1667, 0.2532], ["H", 0.3333, 0.5, 0.2532], ["H", 0.5, 0.8333, 0.2532], ["H", 0.5, 0.3333, 0.2532], ["H", 0.6667, 0.6667, 0.2532], ["H", 0.8333, 0.0, 0.2532], ["H", 0.6667, 0.1667, 0.2532], ["H", 0.8333, 0.5, 0.2532], ["H", 0.0, 0.8333, 0.2532], ["H", 0.0, 0.3333, 0.2532], ["La", 0.4766, 0.0625, 0.7114], ["N", 0.8367, 0.165, 0.9596], ["O", 0.5193, 0.1509, 0.6646], ["O", 0.3538, 0.004, 0.7973], ["O", 0.1298, 0.6844, 0.7537], ["O", 0.554, 0.9471, 0.7466], ["N", 0.9884, 0.0284, 0.7015], ["Zr", 0.6288, 0.8356, 0.777], ["O", 0.0044, 0.9967, 0.9651], ["O", 0.4048, 0.7032, 0.7819], ["La", 0.7797, 0.5344, 0.798], ["La", 0.7295, 0.7144, 0.8577], ["La", 0.403, 0.5182, 0.8118], ["O", 0.3307, 0.1535, 0.7422], ["O", 0.8078, 0.5892, 0.7478], ["O", 0.1164, 0.0436, 0.908], ["Zr", 0.3384, 0.8247, 0.941], ["Zr", 0.8118, 0.0299, 0.7168], ["O", 0.5202, 0.1083, 0.8639], ["La", 0.7861, 0.2851, 0.6596], ["O", 0.9392, 0.2202, 0.7378], ["La", 0.1487, 0.0132, 0.659], ["O", 0.9712, 0.6534, 0.8284], ["N", 0.5286, 0.4695, 0.8541], ["O", 0.2221, 0.5951, 0.8356], ["La", 0.1369, 0.6637, 0.6598], ["La", 0.0926, 0.1876, 0.8682], ["O", 0.6556, 0.2699, 0.7349], ["La", 0.7708, 0.7132, 0.661], ["N", 0.6794, 0.838, 0.9644], ["La", 0.982, 0.8392, 0.7349], ["La", 0.6089, 0.15, 0.7808], ["O", 0.2029, 0.7508, 0.9031], ["O", 0.3353, 0.6738, 0.6271], ["N", 0.1834, 0.8658, 0.9618], ["N", 0.5118, 0.8616, 0.9138], ["O", 0.6517, 0.6747, 0.7987], ["Zr", 0.2715, 0.1342, 0.7833], ["O", 0.8512, 0.6605, 0.6237], ["La", 0.9577, 0.4564, 0.8574], ["O", 0.8774, 0.3713, 0.7817], ["O", 0.7901, 0.1443, 0.6239], ["La", 0.0275, 0.3734, 0.9338], ["O", 0.2798, 0.1462, 0.8463], ["La", 0.9229, 0.4476, 0.7354], ["La", 0.2492, 0.1428, 0.9487], ["O", 0.2215, 0.2969, 0.7916], ["O", 0.3832, 0.4955, 0.7313], ["O", 0.6632, 0.8222, 0.626], ["Zr", 0.4953, 0.332, 0.6537], ["O", 0.3286, 0.1818, 0.6234], ["O", 0.8185, 0.6508, 0.9646], ["O", 0.6561, 0.3198, 0.9638], ["O", 0.9938, 0.001, 0.6248], ["La", 0.6253, 0.4419, 0.9252], ["O", 0.9532, 0.243, 0.8389], ["O", 0.0647, 0.9904, 0.7766], ["N", 0.3395, 0.6632, 0.9618], ["O", 0.5031, 0.3175, 0.7973], ["O", 0.8642, 0.485, 0.9043], ["O", 0.4871, 0.0005, 0.9662], ["O", 0.6568, 0.3293, 0.6233], ["La", 0.2082, 0.75, 0.8008], ["O", 0.5551, 0.7746, 0.8494], ["O", 0.0085, 0.7687, 0.6845], ["O", 0.1709, 0.3134, 0.9641], ["O", 0.432, 0.1765, 0.9168], ["La", 0.3528, 0.6558, 0.8784], ["N", 0.4961, 0.4907, 0.9601], ["La", 0.5688, 0.44, 0.7284], ["La", 0.2948, 0.999, 0.8816], ["O", 0.9882, 0.4734, 0.6262], ["O", 0.51, 0.4944, 0.6259], ["La", 0.7042, 0.0405, 0.8538], ["La", 0.9687, 0.2042, 0.7899], ["Zr", 0.5123, 0.2833, 0.8415], ["O", 0.8541, 0.1762, 0.8996], ["O", 0.3602, 0.8238, 0.6874], ["La", 0.9849, 0.7095, 0.9311], ["O", 0.1647, 0.4156, 0.8901], ["N", 0.198, 0.8565, 0.6285], ["O", 0.0039, 0.5303, 0.9641], ["O", 0.8659, 0.9572, 0.8693], ["La", 0.3275, 0.678, 0.73], ["La", 0.525, 0.9195, 0.6485], ["La", 0.8512, 0.9747, 0.9267], ["O", 0.1187, 0.4875, 0.7027], ["La", 0.1761, 0.286, 0.7141], ["O", 0.7272, 0.344, 0.8336], ["La", 0.646, 0.1345, 0.9283], ["Zr", 0.5365, 0.6896, 0.9409], ["N", 0.6534, 0.4766, 0.6811], ["O", 0.7527, 0.8455, 0.7415], ["N", 0.6946, 0.0535, 0.685], ["O", 0.6869, 0.6883, 0.9098], ["O", 0.3239, 0.2542, 0.681], ["N", 0.7192, 0.0197, 0.7997]]}, "definitions": "The barrier for holes is the channel's valence edge less the insulator's, and that for electrons is the insulator's conduction edge less the channel's. By our own rule, the glass's valence edge passes over one filled level for every 20 anions, which in oxides usually puts it 0.2 to 0.7 eV under the highest, and with nitrogen can put it further. Its conduction edge passes over up to as many empty levels that are spread over fewer than ten atoms.", "notes_on_the_results": {"caveats": ["Half or more of this design's stacks partly crystallised, so its mean barriers aren't those of a wholly amorphous insulator."]}, "run_times": ["r²SCAN and HSE06 on the channel's crystal (8 atoms): 8 s on 16 vCPUs (Intel Xeon).", "melt, quench and vibrations of the glass with PET-MAD, 6 runs (98 atoms): 1,315 to 2,232 s each on 4 vCPUs (AMD EPYC).", "r²SCAN relaxation of the glass in the DFT code, 6 runs (98 atoms): 118 to 573 s each on 16 vCPUs (AMD EPYC, Intel Xeon).", "levels of the glass in the DFT code, once with HSE06 and twice with dielectric-dependent PBE0, 6 runs (98 atoms): 279 to 689 s each on 16 vCPUs (AMD EPYC).", "melt and quench of the insulator on the channel with PET-MAD, 10 runs (265 atoms): 795 to 1,283 s each on 16 vCPUs (AMD EPYC, Intel Xeon).", "r²SCAN relaxation of the stack in the DFT code, 10 runs (361 atoms): 235 to 1,020 s each on 16 vCPUs (AMD EPYC, Intel Xeon)."]}